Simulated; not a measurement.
{"formula": "YScO3", "space_group": "P6_3cm", "property": "elastic stiffness", "method": {"name": "r²SCAN, from the stresses under strains of about 1% with the atoms relaxed, at 0 K", "program": "dft", "known_error": "In our tests of r²SCAN on semiconductors and insulators without moments, the bulk modulus was typically 6% from the measured one (167 crystals), and the shear modulus 4%, mostly too high (57)."}, "notes": ["The constants are the independent ones, in Voigt's notation, with x along a and y in the plane of a and b.", "The first three moduli are a polycrystal's, as Hill's means of Reuss's and Voigt's bounds, and they give the sound speeds and the Debye temperature. The hydrostatic bulk modulus is a single crystal's, in the limit of zero pressure. The minimum conductivity is Cahill's estimate of what vibrations alone would carry in the same solid fully disordered, at high temperature, and isn't the crystal's.", "An elastically stable crystal can still have unstable vibrations.", "The remaining notes are on the crystal's structure and ground state.", "The gap in r²SCAN is typically 20 to 30% too narrow, by our tests."], "caution": "The crystal's structure or ground state is in some doubt; see the notes after the results.", "values": {"bulk_modulus_GPa": 162, "shear_modulus_GPa": 76.1, "young_modulus_GPa": 197, "poisson_ratio": 0.3, "elastically_stable": true, "elastic_constants_GPa": {"C11": 250, "C12": 124, "C13": 107, "C33": 280, "C44": 87.4}, "density_g_per_cm3": 4.52, "hydrostatic_bulk_modulus_GPa": 162, "bulk_modulus_bounds_GPa": [162, 162], "shear_modulus_bounds_GPa": [75.1, 77.0], "universal_anisotropy_index": 0.12, "bulk_over_shear_modulus": 2.12, "young_moduli_along_x_y_z_GPa": [176, 176, 219], "linear_compressibilities_along_x_y_z_per_TPa": [2.11, 2.11, 1.97], "longitudinal_sound_speed_km_per_s": 7.63, "transverse_sound_speed_km_per_s": 4.1, "mean_sound_speed_km_per_s": 4.58, "debye_temperature_K": 575, "minimum_lattice_thermal_conductivity_W_per_m_K": 1.6}, "measured": ["Measured on YScO3 (perovskite, Pnma): density 4.931 g/cm³ (from unit-cell volume)."], "structure": {"cell": {"a": 6.168, "c": 12.178}, "sites": [["Y", "2a", 0, 0, 0], ["Y", "4b", "1/3", "2/3", 0.0382], ["Sc", "6c", 0.3337, 0, 0.2726], ["O", "2a", 0, 0, 0.2979], ["O", "4b", "1/3", "2/3", 0.2532], ["O", "6c", 0.3081, 0, 0.105], ["O", "6c", 0.3588, 0, 0.4392]], "relaxed_in": "r²SCAN", "starting_structure": "a calculated one from the Materials Project"}, "ground_state": {"method": "r²SCAN", "program": "dft", "energy_above_hull_meV_per_atom": 24, "magnetic_order": "none"}, "notes_on_the_results": {"notes": ["The remaining notes are on the crystal's structure and ground state.", "Another structure of this formula, one from the Materials Project in space group Pnma, lies 9 meV per atom below the crystal."]}, "run_times": {"this_property": ["r²SCAN relaxation in a fixed cell for the elastic constants, 4 runs (30 atoms, 75 k-points, 4 steps): 18 to 40 s each on 16 vCPUs (AMD EPYC), summing to 1.9 min."]}}